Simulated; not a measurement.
{"formula": "LiGaSi2O6", "space_group": "C2/c", "property": "refractive index and optical absorption", "method": {"name": "r²SCAN by independent particles, moved to HSE06's gap, without excitons, local fields, phonons or spin–orbit coupling", "program": "dft", "known_error": "In our tests on 54 crystals with direct gaps over 1.2 eV, it missed the refractive index measured below the gap by 3% on average, while Abbe numbers were about a quarter too high, and absorption near the edge was often only half the measured."}, "notes": ["The onsets share the error of HSE06's gap. In our tests on 19 crystals other than halides to which it gave over 6 eV, HSE06 missed the measured gap, mostly an edge of absorption, by 0.65 eV on average, and was usually too narrow.", "The remaining notes are on the crystal's structure and ground state.", "The gap in r²SCAN is typically 20 to 30% too narrow, by our tests."], "values": {"refractive_index_at_long_wavelengths": 1.67, "electronic_permittivity": 2.78, "refractive_index_at_589_nm": 1.68, "refractive_index_at_589_nm_by_polarisation": {"along b": 1.68, "nearly perpendicular to the bc plane": 1.68, "at 7° from c": 1.69}, "birefringence_at_long_wavelengths": 0.01, "birefringence_at_589_nm": 0.01, "abbe_number": 76, "onset_of_direct_absorption_at_1_per_μm_eV": 6.76, "onset_above_band_gap_eV": 0.25, "onset_of_direct_absorption_at_10_per_μm_eV": 7.83, "direct_absorption_at_589_nm_per_μm": 0, "efficiency_of_an_ideal_solar_cell_0.5_μm_thick_by_direct_absorption_percent": 0.0}, "structure": {"cell": {"a": 9.563, "b": 8.594, "c": 5.274, "beta": 110.34}, "sites": [["Li", "4e", 0, 0.243, 0.25], ["Ga", "4e", 0, 0.5987, 0.25], ["Si", "8f", 0.2026, 0.0912, 0.7383], ["O", "8f", 0.114, 0.4159, 0.1444], ["O", "8f", 0.133, 0.2616, 0.6707], ["O", "8f", 0.1432, -0.0034, 0.4537]], "relaxed_in": "r²SCAN", "starting_structure": "a measured one from the Crystallography Open Database"}, "ground_state": {"method": "r²SCAN", "program": "dft", "energy_above_hull_meV_per_atom": 13, "magnetic_order": "none"}, "notes_on_the_results": {"notes": ["Every transition is moved up by 1.14 eV, which makes the least direct gap 6.67 eV, as in HSE06. The band gap in HSE06 is 6.52 eV, and without phonons nothing is absorbed between the two.", "The transition across r²SCAN's least direct gap, at Γ, is allowed: its Kane energy 2|p|²/m is 1.48 eV, as a mean over polarisations. That is summed over the 2 transitions within about 0.03 eV of the lowest.", "Some polarisation reaches 1 per μm at 6.69 eV, and at 7.28 eV all of them do, a spread of 0.59 eV. The first polarisation lies at 7° from c and the last along b, 90° apart.", "Up to 14 eV, the mean ε₂, smoothed, has a peak of 3.6 at 11.9 eV."]}, "run_times": {"this_property": ["HSE06 single point with band energies (20 atoms, 30 k-points, bands at 5 k-points): 22 s on 16 vCPUs (AMD EPYC).", "r²SCAN single point with independent-particle optics, 2 runs (20 atoms, 90 k-points): 36 s (1 k-point for the optics, 36 empty bands) and 9.8 min (53 empty bands) on 4 vCPUs (Intel Xeon).", "Together these used 47 vCPU-minutes."]}}